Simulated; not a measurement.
{"formula": "RbGd2CuSe4", "space_group": "Cmcm", "property": "magnetic ground state among collinear orders", "method": {"name": "r²SCAN+rVV10", "program": "dft", "known_error": "On compounds whose moments are Gd's in our tests, it told rightly whether a magnet has a net moment or is an antiferromagnet in 74 of 88, and gave a net moment to 14 of the 68 antiferromagnets. Its competing phases and elements may have used one too. Put on one zero, their energies agreed within 0.13 meV per atom in nine of ten, but about one magnetic run in fifty ended in another state."}, "notes": ["The moments are spins alone, and a site's is that within a sphere whose radius is about 0.4 of its atom's shortest bond."], "caution": "Some of these results are doubtful; see the notes after them.", "structure": {"cell": {"a": 4.139, "b": 14.245, "c": 14.341}, "sites": [["Rb", "4c", 0, 0.1089, 0.25], ["Gd", "8f", 0, 0.3655, 0.0627], ["Cu", "4c", 0, 0.8372, 0.25], ["Se", "4a", 0, 0, 0], ["Se", "4c", 0, 0.4293, 0.25], ["Se", "8f", 0, 0.2633, 0.6117]], "relaxed_in": "r²SCAN+rVV10", "starting_structure": "a measured one from the Crystallography Open Database"}, "values": {"magnetic_order": "antiferromagnetic", "kind_of_order_is_decided_in_this_method": true, "net_moment_μB_per_formula_unit": 0.0, "site_moments_μB": {"Gd": [6.98, -6.98]}, "list_of_orders": [{"order": "the ground state's order (spins opposed in none of the Gd–Gd pairs at 4.14 Å, all at 4.23 Å, all at 4.28 Å, all at 5.37 Å and all at 5.92 Å)", "energy_meV_per_magnetic_atom": -4.3}, {"order": "spins opposed in none of the Gd–Gd pairs at 4.14 Å, all at 4.23 Å, all at 4.28 Å, none at 5.37 Å and all at 5.92 Å", "energy_meV_per_magnetic_atom": -4.0}, {"order": "spins opposed in all of the Gd–Gd pairs at 4.14 Å, none at 4.23 Å, half at 4.28 Å, all at 5.37 Å and all at 5.92 Å", "energy_meV_per_magnetic_atom": -3.3}, {"order": "spins opposed in all of the Gd–Gd pairs at 4.14 Å, none at 4.23 Å, half at 4.28 Å, none at 5.37 Å and all at 5.92 Å", "energy_meV_per_magnetic_atom": -3.0}, {"order": "parallel spins", "energy_meV_per_magnetic_atom": 0}]}, "ground_state": {"method": "r²SCAN+rVV10", "program": "dft", "energy_above_hull_meV_per_atom": 0}, "notes_on_the_results": {"notes": ["By their coarse meshes of k-points, the list's energies can be several meV off.", "Spins are parallel out to 4.14 Å, and opposed in all of the Gd–Gd pairs at 4.23 Å and in all at 4.28 Å. The spins form alternating (001) layers, 1.8 to 5.4 Å apart. The pairs that Se bridges at over 140° are Gd–Se–Gd at 5.37 Å (143°) and 5.92 Å (180°), all opposed.", "This is the lowest state found from 13 collinear starts. The list's distances and energies, per Gd, are from rougher runs with fewer k-points, on the structure relaxed from parallel spins. With the full k-points, and relaxed only where that promised a gain, this state lies 4.2 meV per Gd below parallel spins. Relaxing this order promised next to no gain, so its structure is the one to which the parallel start relaxed. The list leaves out further states, from −2.6 up.", "At its size, the gap in r²SCAN+rVV10 is typically 20 to 40% too narrow, by our tests, and can be under half the real one."]}}